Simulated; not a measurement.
{"formula": "Pd4Au3Bi", "space_group": "I4/mmm", "property": "relaxed structure and formation energy", "method": {"name": "r²SCAN", "program": "dft", "known_error": "On alloys and other crystals with few anions or none in our tests, it missed measured formation enthalpies by 0.05 eV per atom and volumes by 1.5% on average. Its competing phases and elements may have used any of our builds. Put on one zero, their energies agreed within 0.13 meV per atom in nine of ten, but about one magnetic run in fifty ended in another state."}, "notes": ["A learned potential took the relaxation's first steps, and DFT finished it. No distortion of lower symmetry was looked for, except any that an order of spins or orbitals brings, so the crystal may be unstable against one.", "The values with spin–orbit coupling rest on a further run, with no atom moved. All the others leave it out. In our tests on four compounds of Pb, formation energies lay 0.12 eV per atom below measured enthalpies on average without the coupling, and 0.03 below with it.", "The hull is built from a list of measured and predicted phases of these elements, in the same method. Most of those were relaxed by a learned potential and then loosely by DFT, which in a few left the potential's cell as it was.", "In our tests the cohesive energies of 22 transition metals missed by 0.4 eV per atom on average, and a compound carries its elements' errors in proportion.", "Without spin–orbit coupling, which lowers free atoms of Tl, Pb, Bi and Po, the cohesive energy is too high.", "The states at the Fermi level are averaged over about 0.1 eV.", "A label such as Au1 counts that element's sites, in the structure's order.", "The formation energy is relative to fcc Pd (ferromagnetic in r²SCAN, unlike the real metal; the moments lower that metal by about 10 meV per Pd atom), fcc Au and rhombohedral Bi."], "caution": "Some of these results are doubtful; see the notes after them.", "structure": {"cell": {"a": 4.806, "c": 11.886}, "sites": [["Pd", "8g", 0, 0.5, 0.1257], ["Au", "2a", 0, 0, 0], ["Au", "4e", 0, 0, 0.243], ["Bi", "2b", 0, 0, 0.5]], "relaxed_in": "r²SCAN", "before_relaxation": {"source": "a calculated one from the Alexandria database", "space_group": "I4/mmm", "cell": {"a": 4.318, "c": 15.131}, "sites": [["Pd", "8g", 0, 0.5, 0.1274], ["Au", "2a", 0, 0, 0], ["Au", "4e", 0, 0, 0.2482], ["Bi", "2b", 0, 0, 0.5]]}}, "values": {"formation_energy_eV_per_atom": -0.157, "energy_above_hull_meV_per_atom": 15, "cohesive_energy_eV_per_atom": 3.78, "band_gap_eV": 0.0, "states_at_fermi_level_per_eV_per_atom": 0.38, "unenhanced_sommerfeld_coefficient_mJ_per_K2_per_mol_of_atoms": 0.89, "density_g_per_cm3": 14.82, "volume_Å3_per_atom": 17.16, "magnetic_order": "none", "formation_energy_with_spin_orbit_eV_per_atom": -0.128, "band_gap_with_spin_orbit_eV": 0.0, "states_at_fermi_level_with_spin_orbit_per_eV_per_atom": 0.39, "dimensions_of_bonding": 3, "is_polar": false, "nearest_neighbours_Å": {"Pd–Au": 2.78, "Pd–Bi": 2.83}, "neighbours": {"Pd": "6 Au (2 at 2.78, 2 at 2.83 and 2 at 2.87 Å), 2 Bi at 2.83 Å and 2 Pd at 2.96 and 2.99 Å", "Au1": "8 Pd at 2.83 Å and 2 Au at 2.89 Å", "Au2": "8 Pd (4 at 2.78 and 4 at 2.87 Å), 1 Au at 2.89 Å and 1 Bi at 3.05 Å", "Bi": "8 Pd at 2.83 Å and 2 Au at 3.05 Å"}, "lowest_mixture_of_other_formulas": [{"formula": "Pd3Au8", "space_group": "C2/m", "share_of_atoms": 0.442, "formation_energy_eV_per_atom": -0.099, "structure_is_from": "Alexandria"}, {"formula": "Pd5Bi2", "space_group": "C2/m", "share_of_atoms": 0.344, "formation_energy_eV_per_atom": -0.256, "structure_is_from": "the Materials Project"}, {"formula": "Pd5Au2Bi", "space_group": "I4/mmm", "share_of_atoms": 0.214, "formation_energy_eV_per_atom": -0.19, "structure_is_from": "Alexandria"}], "energy_above_that_mixture_meV_per_atom": 15}, "notes_on_the_results": {"notes": ["In a separate calculation of its elastic constants at 0 K, a strain lowered the structure's energy, so it came out mechanically unstable. These values are for it undistorted.", "The crystal's relaxation moved far from the starting structure.", "Another structure of this formula, one from Alexandria in space group I4/mmm too, with much the same sites, lies 15 meV per atom above the crystal.", "No lower state came from starting with parallel spins."]}, "run_times": {"relaxation_and_ground_state": ["The learned potential PET-MAD, first guess at the structure, which DFT may not use (8 atoms): 16 s on 4 vCPUs (AMD EPYC).", "r²SCAN single point, 5 runs (8 atoms): from 7 s (243 k-points, light settings) to 13 s (600 k-points) on 4 vCPUs (AMD EPYC), summing to 50 s.", "r²SCAN relaxation, 2 runs (8 atoms): 13 s (256 k-points, 3 steps) and 41 s (288 k-points, 14 steps) on 4 vCPUs (AMD EPYC).", "r²SCAN single point with band energies (8 atoms, 400 k-points, bands at 153 k-points): 22 s on 4 vCPUs (AMD EPYC).", "r²SCAN single point with density of states (8 atoms, 147 k-points, 1,176-point k-mesh for the density of states): 15 s on 4 vCPUs (AMD EPYC).", "r²SCAN+SOC single point with density of states (8 atoms, 147 k-points, 1,176-point k-mesh for the density of states): 18 s on 16 vCPUs (AMD EPYC).", "Together these used 15 vCPU-minutes."]}}